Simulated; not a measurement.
{"formula": "Ti6OS2", "space_group": "C2/m", "property": "electric field gradients and quadrupole couplings", "method": {"name": "r²SCAN", "program": "dft", "known_error": "In our tests on 74 crystals, 83 quadrupole couplings of various elements lay typically 10% from the measured ones, and within 25% four times in five, though small ones can be far off."}, "notes": ["The gradients are for atoms at rest. Vzz is the tensor's principal value of largest size. A coupling is the size of eQVzz/h, for the isotope's tabulated quadrupole moment Q (Stone, IAEA, INDC(NDS)-0833, 2021). A site's number counts its element's sites in the structure's order."], "caution": "Some of these results are doubtful; see the notes after them.", "structure": {"cell": {"a": 10.08, "b": 3.226, "c": 7.5, "beta": 91.87}, "sites": [["Ti", "4i", 0.0541, 0, 0.7356], ["Ti", "4i", 0.3553, 0, 0.5646], ["Ti", "4i", 0.3609, 0, 0.9476], ["O", "2a", 0, 0, 0], ["S", "4i", 0.259, 0, 0.2489]], "relaxed_in": "r²SCAN", "starting_structure": "a calculated one from the Alexandria database"}, "values": {"sites": {"Ti1": {"Vzz_1e21_V_per_m2": 3.58, "asymmetry": 0.14, "Vzz_axis": "along a", "isotope": "49Ti", "quadrupole_coupling_size_MHz": 21.4, "highest_NQR_line_MHz": 4.57}, "Ti2": {"Vzz_1e21_V_per_m2": -1.36, "asymmetry": 0.74, "Vzz_axis": "at 74° to its shortest bond (to S)", "isotope": "49Ti", "quadrupole_coupling_size_MHz": 8.1, "highest_NQR_line_MHz": 1.63}, "Ti3": {"Vzz_1e21_V_per_m2": -4.42, "asymmetry": 0.04, "Vzz_axis": "at 81° to its shortest bond (to O)", "isotope": "49Ti", "quadrupole_coupling_size_MHz": 26.4, "highest_NQR_line_MHz": 5.66}, "O": {"Vzz_1e21_V_per_m2": 2.24, "asymmetry": 0.52, "isotope": "17O", "quadrupole_coupling_size_MHz": 1.38, "highest_NQR_line_MHz": 0.396}, "S": {"Vzz_1e21_V_per_m2": -2.35, "asymmetry": 0.22, "isotope": "33S", "quadrupole_coupling_size_MHz": 3.94, "highest_NQR_line_MHz": 1.98}}}, "ground_state": {"method": "r²SCAN", "program": "dft", "energy_above_hull_meV_per_atom": 63, "magnetic_order": "none"}, "notes_on_the_results": {"notes": ["At O and S, a coarser mesh of k-points may change the gradient by up to a quarter, or by 0.04 × 10²¹ V/m² where it is small."]}, "run_times": {"this_property": ["r²SCAN single point with electric field gradients, 2 runs (9 atoms): 35 s (1,600 k-points) and 61 s (3,402 k-points) on 16 vCPUs (Intel Xeon)."]}}